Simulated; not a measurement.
{"formula": "BaRh4Sb2O12", "space_group": "I4/m", "property": "Mössbauer parameters", "of": {"nucleus": "121Sb"}, "method": {"name": "r²SCAN", "program": "dft", "known_error": "In our tests its isomer shifts missed 16 measured ones by 0.5 mm/s on average, and its quadrupole couplings missed 83 measured ones of various elements, three of them Sb's, by 10% in the median."}, "notes": ["The parameters are for atoms at rest. Velocities are for the γ ray of 37.13 keV. The coupling is eQVzz, for the ground level's tabulated quadrupole moment Q of −543 mb (Stone, IAEA, INDC(NDS)-0833, 2021).", "The isomer shift is against InSb, from the density at the nucleus by a straight line that is fitted to the measured shifts of 16 sites. In our tests that line put InSb itself at +0.47 mm/s, and not at zero. How well it ranks similar crystals hasn't been tested.", "Spin–orbit coupling is left out, which can move the gradients at and beside Sb. In our tests it moved some heavy elements' by next to nothing, and Bi's in Bi₂Se₃ by over half.", "The remaining notes are on the crystal's structure and ground state.", "In our tests on compounds of Rh, Ir, Pd, Pt or Au with oxygen or a halogen, the gap in r²SCAN was typically 30 to 50% narrower than HSE06's, which may itself be too wide."], "structure": {"cell": {"a": 10.148, "c": 9.365}, "sites": [["Ba", "4e", 0, 0, 0.2165], ["Rh", "16i", 0.1508, 0.3294, 0.1672], ["Sb", "8h", 0.1656, 0.6447, 0], ["O", "8h", 0.1541, 0.1971, 0], ["O", "8h", 0.1629, 0.4529, 0], ["O", "16i", 0.0465, 0.6669, 0.1648], ["O", "16i", 0.1496, 0.1989, 0.3358]], "relaxed_in": "r²SCAN", "starting_structure": "a guess, made by putting other elements into another crystal's structure, and relaxing or resizing it with learned potentials"}, "values": {"sites": {"Sb": {"isomer_shift_mm_per_s": 5.76, "quadrupole_coupling_mm_per_s": -3.08, "Vzz_1e21_V_per_m2": 7.03, "asymmetry": 0.21, "Vzz_axis": "at right angles to c"}}}, "ground_state": {"method": "r²SCAN", "program": "dft", "energy_above_hull_meV_per_atom": 0, "magnetic_order": "none"}, "notes_on_the_results": {"notes": ["By Löwdin's projections, Sb's valence shell holds 1.09 s and 1.75 p electrons, of which the p orbital along the axis of Vzz holds 0.57 electrons, and the two across it 0.59 each on average. These counts move charge from anions to cations, so they compare only between sites with like neighbours, and to about 0.03 electron. In our tests an imbalance of under 0.2 electron followed the gradient poorly. In a few test crystals an s electron was worth about −19 mm/s of shift, and a p electron +1."]}, "run_times": {"this_property": ["r²SCAN single point with electric field gradients (38 atoms, 96 k-points): 13 s on 16 vCPUs (AMD EPYC).", "r²SCAN single point (38 atoms, 96 k-points): 21 s on 16 vCPUs (AMD EPYC).", "Together these used 9.1 vCPU-minutes."]}}